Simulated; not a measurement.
{"formula": "ZnTiO3", "space_group": "R3c", "property": "point defect", "of": {"defect": "Tm on Zn's site"}, "method": {"name": "r²SCAN supercell at one k-point, searched from several starting structures in PBEsol, relaxed in VASP, given its energies by single points in our DFT code, corrected for its size, and set against HSE06's band edges, with the 4f electrons of Tm held in the core, as many as Tm³⁺ has", "program": "VASP 6.6.1 for the supercells' structures, with our DFT code for their energies, our DFT code for the band edges and the permittivity, and pydefect 0.10.1 for the correction", "known_error": "This sort of defect wasn't checked systematically, but donors' levels deeper than 0.1 eV were 0.4 eV from measured ones on average, and anion vacancies' 0.6 eV; any level at which the 4f shell of Tm gains or loses an electron is missing, and so is any charge that needs one; formation energies were 0.5 eV off for Schottky and Frenkel pairs, nearly all in halides, and a like calculation of neutral oxygen vacancies was 0.8 eV off. All those tests but the oxygen vacancies' had VASP's energies for the supercells, and not our DFT code's. The cells weren't relaxed again in our DFT code, which would usually change the energies only slightly."}, "notes": ["Charges from +1 to −1 were calculated, in a supercell of 80 atoms whose images lie 10.2 Å apart. There, at one mean-value k-point, away from Γ, VASP relaxed eight defect structures with PBEsol, and then, with r²SCAN, the best at each charge that the defect held. A relaxation stops, often at its first step in the second functional, once it is predicted to gain under 4 meV more in the first or 8 meV in the second, and that gain is counted. One that runs out of steps may have up to 50 meV left. The size correction (after Kumagai and Oba) uses a static permittivity of 28 to 37 by axis.", "Only the nearest neighbours are listed, so longer bonds may be left out. In such a compound of Ti, HSE06's gap may be too wide as well as too narrow, and the levels' depths err with it. The edges' error also passes into the formation energies of charged states, and of those with a shallow or localised carrier.", "The remaining notes are on the crystal's structure and ground state.", "A real form can lie above another if it is made at high pressure or temperature. DFT can also misrank two forms, as r²SCAN puts rutile above anatase, and hcp Co above bcc.", "In a wide-gap oxide of Ti, V, Nb, Ta, Mo or W, the gap in r²SCAN is typically 0 to 15% below the measured edge of absorption, by our tests."], "caution": "Some of these results are doubtful; see the notes after them.", "values": {"host_band_gap_eV": 4.57, "stable_charges": [1], "further_charges_may_be_stable": true, "transition_levels": [], "formation_energy_with_fermi_level_at_valence_band_top_eV": {"+1": -2.85}, "formation_energy_with_fermi_level_in_mid_gap_eV": -0.56, "growth_for_these_energies": {"favours_the_defect": "most", "chemical_potentials_from_elements_at_0_K_eV": {"Tm": -5.41, "Zn": 0.0}, "in_equilibrium_with": ["the phases into which the crystal would decompose, in its place", "elemental Zn", "solid Zn₂Ti₃O₈ from the Materials Project", "solid Tm₂Ti₂O₇ from the Materials Project"]}}, "structure": {"cell": {"a": 5.083, "c": 13.752}, "sites": [["Zn", "6a", 0, 0, 0], ["Ti", "6a", 0, 0, 0.2204], ["O", "18b", 0.0429, 0.3434, 0.2829]], "relaxed_in": "r²SCAN", "starting_structure": "a calculated one from the Materials Project"}, "ground_state": {"method": "r²SCAN", "program": "our DFT code", "energy_above_hull_meV_per_atom": 35, "magnetic_order": "none"}, "notes_on_the_results": {"notes": ["Aligned by the mean electrostatic potential, HSE06's valence-band top lies 0.78 eV below r²SCAN's, and its conduction-band bottom 0.54 eV above r²SCAN's, whose gap is 3.25 eV with the supercell's settings. Unless it is said below, a deep level stays put while those edges move, so its depth changes by that edge's shift.", "The formation energies and levels are from single points in our DFT code with r²SCAN, at the same k-point, on the structures that VASP relaxed: the perfect cell's and the defect's at a charge of +1, and also as the trapped electron distorts it. The elements' energies are our DFT code's too, as the chemical potentials are. The structures, the spins, the orbitals that decide which states count and the relaxation that follows a capture are VASP's. So are r²SCAN's own gap and band edges above, and the energy by which the perfect crystal traps a carrier, which therefore compares only roughly with the energies here. Our DFT code holds the 4f electrons of Tm in the core too, with an f projector that was set by agreement with VASP.", "It isn't known whether the defect can turn negative.", "At a charge of +1, it has 6 O at 2.13 to 2.29 Å, where Zn had 6 O at 2.01 to 2.24 Å. At a charge of 0 the defect has the localised electron. 72% of its orbital is on one Ti. The Ti's 6 bonds to O, of 1.86 to 2.11 Å, change by between −0.02 and +0.12 Å.", "These energies put the crystal 35 meV per atom above its competing phases of other formulas, so it is taken as level with them, which narrows the chemical potentials' range or fixes them.", "The following capture's numbers are only for information, and aren't settled, since the energy of one of its two charges isn't. At a charge of 0 the defect can capture a hole from the valence-band top, which frees 4.04 eV. The atoms then move, by 1.3 amu^½ Å in mass-weighted distance, and give 0.66 eV to phonons, so the emission peaks at 3.37 eV. Of that relaxation, 0.27 eV is the correction for the cell's size, mostly for the ions' polarisation beyond it. The motion and its forces are only those within the cell. By the forces that set off that motion, the phonons' mean energy is 80 meV, and so the Huang–Rhys factor is 8.3. That makes the band 0.54 eV wide at half its height in the cold, and 0.57 eV at 300 K. The two states' parabolas cross 4.3 eV up, which is the classical barrier to capture without light. Any error in HSE06's gap passes into these energies.", "The 4f electrons of Tm are held in the core, so any band edge, level or trapping that they would bring is left out. At a charge of −1 the extra electrons spread widely from each of the search's usual starting structures that settled in PBEsol, whose conduction band lies too low. A DX centre isn't ruled out.", "An electron traps itself beside it by 0.56 eV, and in the perfect crystal by 0.46 eV, both by VASP, so the defect hardly binds it, and the energy and levels at a charge of 0 aren't counted.", "These numbers aren't settled, and are only for information. With the Fermi level at the valence-band top, the formation energy came out at 1.19 eV at a charge of 0. A localised carrier's energy is from an orbital of the distorted cell without it, and moves with its band edge from r²SCAN to HSE06. Counted from the valence-band top, the runs put the level (+1/0) at 4.04 eV.", "O₂ is taken as no richer than at 1000 K and 1 bar, and all else is at 0 K. With the Fermi level less than 2.85 eV above the valence-band top its energy is below zero, so it would form until it had pushed the Fermi level back.", "The remaining notes are on the crystal's structure and ground state.", "Another structure of this formula, one from the Materials Project in space group R-3, lies 26 meV per atom below the crystal."]}, "run_times": {"this_property": ["Our DFT code, r²SCAN single point, 2 runs: 6 s (10 atoms, 108 k-points) and 29 s (80 atoms, 1 k-point) on 4 vCPUs (Intel Xeon).", "Our DFT code, r²SCAN single point, 2 runs (80 atoms, 1 k-point, charged cell): 12 to 14 s each on 16 vCPUs (Intel Xeon).", "Our DFT code, HSE06 single point with band energies (10 atoms, 4×4×4 k-mesh, bands at 2 k-points): 19 s on 16 vCPUs (AMD EPYC).", "Our DFT code, r²SCAN single point with band energies, 2 runs (10 atoms, 6×6×6 k-mesh): 6 s (bands at 18 k-points) and 11 s (bands at 4 k-points) on 4 vCPUs (AMD EPYC).", "Our DFT code, r²SCAN DFPT Γ-point phonons, permittivity and Born charges with their ground state (10 atoms, 108 k-points, further k-points of its own for the field's response): 24 s on 4 vCPUs (AMD EPYC 9R45).", "pydefect, finite-size charge corrections, 16 runs: 2 to 3 s each on 4 vCPUs (AMD EPYC), summing to 40 s.", "Its runs, timed or not, include those on the perfect crystal, and any on an element, but not those behind its hull of competing phases."]}}